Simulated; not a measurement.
{"defect": "a dangling bond on N, backed by two Si", "passivant": "F", "place": "0.4 Å into the amorphous Si₃N₄ from interface 1, Si(001) under Si₃N₄", "stack": "Si₃N₄ on Si(001)", "series": ["one dangling bond's passivants (at H134, a dangling bond on N, backed by two Si) in a stack of Si₃N₄ on Si(001), by the passivant", "F on the dangling bonds in a stack of Si₃N₄ on Si(001)"], "model": "The clean cell has 253 atoms and is 11.5 × 11.5 Å in the plane. It repeats 19 Å of Si and 10 Å of amorphous Si₃N₄, with no vacuum. In the plane the Si has r²SCAN's lattice constant (a = 5.444 Å). The film is one small network of about 2.9 g/cm³, which stands in for the glass. 12% of its atoms are H, which its band edges and permittivity leave out. The channel's atoms with one, two and three bonds to N number 1, 6 and 2 at interface 1, and 2, 5 and 3 at interface 2. The cell has one twofold N atom and one fourfold N atom. The cell is one of 48 networks that were annealed by switching bonds under a model of springs, with 18 H atoms on chosen sorts of site. The learned potential PET-MAD relaxed the lowest, and r²SCAN chose among eight for a low energy, a clean gap, a small field in the channel and a usual density. The cell was aged until 47 anneals and pushes with PET-MAD proposed nothing that r²SCAN put 0.01 eV lower. r²SCAN then relaxed its atoms and its period. A real interface has many local structures, and this is only one.", "method": "Plane-wave PAW DFT in our DFT code, with waves that fade out about a cutoff of 510 eV and end at 561, the one k-point (¼, ¼, ¼) and 0.01 eV of Gaussian smearing. The meta-GGA r²SCAN and the screened hybrid HSE06 each relaxed all the atoms, at a fixed lattice. The learned potential PET-MAD, which knows no charge, relaxed 31 starts of the bare defect and 40 with the passivant, and proposed their forms. Rough neutral single points, and then the relaxed states' orbitals, suggested which charges could be stable with the Fermi level between about -1.5 and 2.7 eV on HSE06's scale below. No charge past ±4 was tried, nor past ±2 in a cell that differs from the clean one only by an O atom or an added H. r²SCAN relaxed the likeliest forms, and any that were built by rule, with the charge +3, +2, +1, 0 or −1 when bare and 0 with the passivant. In each charge that the passivated one held, it also relaxed any new form among the lowest two that another learned potential found from those forms and 32 or more distortions. For the passivated defect that search had two rounds, whose starts and forms are counted together, repeats included. The second had more and other distortions, and handed up to twice as many forms to r²SCAN. HSE06 relaxed the lowest of them, and further starts. Each charge's lowest state was then solved again with a free spin and a search for lower electronic states. A charge counts only if it stays at the defect, and its periodic images are removed by this study's own solution of Komsa and Pasquarello's model for layered dielectrics. The single points are only of the charges that HSE06 holds. So small a cell can't show a shallow level. A layer's band edges are calculated apart, in the same functional on a k-mesh, and lined up by the potential at its inner atoms. They are the bulk material's, and lack a thin layer's confinement, though a monolayer's are those of the lone sheet. A crystal's have r²SCAN's shift from spin–orbit coupling, which nothing else has, and a glass's lie in the tails of its bands. No energy has vibrations or temperature.", "known_errors": "Against 10 measured activation energies of H₂'s reaction with dangling bonds and of the H's loss, with zero-point terms, HSE06 was 0.35 eV off on average (16% of their size). That missed our marks, but beat predicting no change between like cases. The others' mean misses were: HISS 0.36 eV (17%), r²SCAN 0.39 eV (18%). At the Si and Ge of a channel, its barriers counted from H₂ in the gas were on average 0.33 eV too low (21%), and its energies to free an H atom 0.48 eV too high (18%). Some of the measured barriers count from H₂ dissolved in the oxide, which could move that first error by 0.1 eV (6%) either way. Those are all in Si, SiGe, SiC or SiO₂, and no other material's, passivant's or step's energy was checked. r²SCAN's anharmonic X–H stretches were on average 2.6% from 12 measured ones, some of them on free surfaces. That failed our check, as it did no better between like cases than predicting no change. Against 10 measured levels of dangling bonds at Si and SiC under SiO₂, HSE06 was 0.58 eV off on average (28% of the gap). That failed our check, as it did no better between like cases than predicting no change. On Si its +1/0 levels were on average 0.31 eV too low (28%), and its 0/−1 levels 0.13 eV too high (12%). On SiC those of a C adatom over a second-layer C, which may not be the measured centre, were 2.01 eV too high (62%). Against 46 measured levels of main-group defects in bulk crystals, placed in the middle of such stacks' channels, HSE06 gave a value for 43, and was 0.13 eV off on average (7% of the gap). That missed our marks, but beat predicting no change between like cases. Against 24 measured levels of transition metals placed likewise, HSE06 was 0.18 eV off on average (13% of the gap). That passed our check. Against 9 measured levels in insulators, which are less surely assigned, HSE06 gave a value for 7, and was 0.54 eV off on average (8% of the insulator's calculated gap), mostly too low. That missed our marks, but beat predicting no change between like cases. Against 36 measured valence offsets at insulators, HSE06 was 0.73 eV off on average (36% of their size), mostly too low. That missed our marks, but beat predicting no change between like cases. HSE06's isotropic hyperfine couplings were a median of 22% from 9 measured ones. That missed our marks, but beat predicting no change between like cases. This stack's HSE06 barrier for holes from Si into amorphous Si₃N₄, as a mean over its interfaces, is 0.43 eV (23%) under the median of 5 laboratories' measurements. This stack's HSE06 barrier for electrons from the valence edge of Si into amorphous Si₃N₄, as a mean over its interfaces, is 0.20 eV (6%) under one laboratory's measurement. At the nitride's K centre (a dangling bond on Si with three N behind it), HSE06 had the neutral's spin on that Si, as measured, at 6 of 6 sites, and the measured negative U at 2 of 6 sites (with no value at 1). The mean of its two levels was 1.22 eV too low (27% of the gap). This is no independent check. A 4×4 k-mesh moved r²SCAN's formation energies of seven defects by up to 0.03 eV (about 1%) in a stack on Si that is 12 Å wide, and a Si vacancy's by 0.18 eV (about 5%) in one of 11 Å. The search for forms had one round unless the method says two, and it can miss a lower one, above all in a glass. After one round, a harder search put some charge over 0.1 eV lower in r²SCAN in 18 of 70 random defects, by 0.55 eV on average (19% of those formation energies) and up to 1.3. After two, a third round did so in 8 of 50 others, by 0.47 eV on average (23% of those formation energies) and up to 1.0. A state with fewer than two unpaired electrons had our DFT code's light search for lower electronic states, and its standard one lowered none of 180 such states. In 139 defects, VASP's r²SCAN levels on the same structures differed by 0.02 eV on average (0.8% of the first layer's HSE06 gap). In 73 cases drawn at random, a wider search from another seed found a passivated form over 0.1 eV lower in r²SCAN for 21, by up to 3.44 eV (74% of its binding energy). In 69 cases, VASP's r²SCAN binding energy on the same structures differed by 0.03 eV on average (0.5%).", "notes": ["The stack was built round an H atom at this site, so a larger passivant may have less room than one that was there as the insulator grew.", "In each charge the search preferred forms in which the passivant stays as a cap on that atom. One with other bonds can be lower.", "The lone interstitial: In HSE06's charge −1 it brings the new bond Si176–F254.", "Where a charge has rebonded, that goes into its binding and reaction energies too.", "Bare: In HSE06's charge +1 and 0 every held start rebonded, so that the defect left the site at which it was made, or spread into the glass. A level to a charge that stayed includes that rearrangement, which needn't be undone when the carrier returns.", "Bare: In HSE06's charge −1 one of the stack's own H atoms has left its bond (N141–H142), which makes another defect. Its energy and levels include that reaction.", "Bare: The defect may have further levels in its own layer's wider gap, since a charge whose orbital lies in the bands of Si can't be kept on it here.", "With the passivant: No other charge was run, as no form had an orbital at the defect that could take one in that range. This cell can't show a shallow level.", "With the passivant: The defect may have further levels in its own layer's wider gap, since a charge whose orbital lies in the bands of Si can't be kept on it here.", "With the passivant: In charge 0 it lies 1.5 Å into the amorphous Si₃N₄ from interface 1, Si(001) under Si₃N₄."], "conventions": "Edges, levels and orbitals count from each functional's own valence edge of Si, where that layer comes nearest to the bare defect, though a lone interstitial inside that layer counts from the edge at its own place. A built-in field makes that edge vary with depth, which moves any energy that changes the charge. A binding energy is what it takes to remove the passivant, and a reaction energy is negative where passivation gives energy off. An energy at an edge or at mid-gap has the Fermi level there in Si, and each defect in its lowest held charge. Atoms keep their numbers in the clean stack, added ones follow those, and z runs across the layers. Each near atom is at its periodic image nearest the defect, so a bond may cross the cell's edge. An IAO charge is an atom's charge in our DFT code's intrinsic atomic orbitals.", "band_edges_eV": {"HSE06": {"Si": {"valence": 0.0, "conduction": 1.13}, "amorphous Si₃N₄": {"valence": -1.5, "conduction": 2.95}}, "HISS": {"Si": {"valence": 0.0, "conduction": 1.41}, "amorphous Si₃N₄": {"valence": -1.78, "conduction": 3.5}}, "TASK": {"Si": {"valence": 0.0, "conduction": 1.0}, "amorphous Si₃N₄": {"valence": -1.39, "conduction": 3.12}}, "r²SCAN": {"Si": {"valence": 0.0, "conduction": 0.76}, "amorphous Si₃N₄": {"valence": -1.16, "conduction": 2.4}}, "G₀W₀ from HSE06, in the bulk crystal, on HSE06's scale, with no like correction to the defect's levels": {"known_error": "G₀W₀'s edges aren't shown to be better than the hybrids'. It has no vertex terms or vibrations, its gap of Si is 1.41 eV, or 26% over the 1.12 measured at room temperature, and a start from r²SCAN made seven crystals' gaps 6 to 15% narrower.", "Si": {"valence": -0.55, "conduction": 0.86}}}, "binding_energy_eV": {"against a free F atom": {"with both in charge 0": {"HSE06": 0.63, "HISS": 0.51, "r²SCAN": 0.73}, "at the valence edge": {"HSE06": 0.34, "HISS": 0.05, "r²SCAN": 0.73}, "at mid-gap": {"HSE06": 0.63, "HISS": 0.51, "r²SCAN": 0.69}, "at the conduction edge": {"HSE06": 0.09, "HISS": -0.04, "r²SCAN": 0.32}}, "against interstitial F, as found at one place 4.5 Å into the amorphous Si₃N₄": {"at the valence edge, where HSE06 gives that the charge −1": {"HSE06": -2.13, "r²SCAN": -2.32}, "at mid-gap, where HSE06 gives that the charge −1": {"HSE06": -2.4, "r²SCAN": -2.73}, "at the conduction edge, where HSE06 gives that the charge −1": {"HSE06": -3.51, "r²SCAN": -3.49}}}, "reaction_energy_at_mid-gap_eV": {"exchanging atoms with F₂ molecules": {"HSE06": 0.15, "HISS": 0.14, "r²SCAN": 0.16}, "from HF, giving off 1/2 H₂": {"HSE06": 3.05, "HISS": 3.18, "r²SCAN": 2.98}}, "effect on the gap of Si": {"bare, it has a deep level in the gap, with a charge that has rebonded; with the passivant, it is neutral across the gap": ["HSE06", "HISS", "r²SCAN"]}, "lowest_held_charges_as_the_Fermi_level_rises_through_that_gap": {"bare": {"HSE06": ["+1", "0", "−1"], "HISS": ["+1", "0", "−1"], "TASK": ["+1", "0", "−1"], "r²SCAN": ["0", "−1"]}, "passivated": {"HSE06": ["0"], "HISS": ["0"], "r²SCAN": ["0"]}}, "charge_transition_levels_eV": {"bare": {"+1/0": {"HSE06": 0.29, "HISS": 0.46, "TASK": 0.02, "r²SCAN": -0.05}, "0/−1": {"HSE06": 0.58, "HISS": 0.85, "TASK": 0.4, "r²SCAN": 0.34}}, "passivated": "No deep level was found."}, "agreement_of_the_functionals": {"spread_of_the_binding_energy_at_mid-gap": "0.18 eV, or 29% of HSE06's binding energy", "all_give_the_reaction_with_the_elements_one_sign": true, "all_give_one_effect_on_the_gap": true}, "bare_at_mid-gap_in_HSE06": [{"charge": "0", "net_spin_moment_mu_B": 1, "atoms": [{"atom": "N133", "bonds_angstrom": {"Si158": 1.739, "Si117": 1.787, "Si186": 1.804}, "bond_angles_degrees": [105.9, 123.3, 130.2], "iao_charge": -1.06, "iao_charge_in_the_clean_stack": -1.04}, {"atom": "Si158", "bonds_angstrom": {"N238": 1.736, "N133": 1.739, "N227": 1.747}, "bond_angles_degrees": [90.4, 99.8, 130.9], "iao_charge": 1.07, "iao_charge_in_the_clean_stack": 1.19}, {"atom": "Si117", "bonds_angstrom": {"N133": 1.787, "Si103": 2.354, "Si115": 2.407, "Si108": 2.459}, "bond_angles_degrees": [99.9, 100.0, 106.1, 107.9, 108.6, 132.7], "iao_charge": 0.4, "iao_charge_in_the_clean_stack": -0.11}], "new_bonds_angstrom": {"Si117–N133": 1.79}, "broken_bonds_angstrom": {"Si117–Si158": 3.2}, "largest_move_of_a_host_atom_angstrom": {"within 5 Å": 1.18, "beyond": 0.38}, "hirshfeld_spins": {"Si158": 0.53}, "hyperfine_couplings_MHz": [{"atom": "Si158", "isotope": "Si-29", "isotropic": -754.4, "principal_values": [-869.4, -697.6, -696.3]}, {"atom": "N133", "isotope": "N-14", "isotropic": 35.4, "principal_values": [31.6, 31.9, 42.8]}, {"atom": "N227", "isotope": "N-14", "isotropic": 17.0, "principal_values": [12.9, 13.2, 24.8]}, {"atom": "H140", "isotope": "H-1", "isotropic": -7.9, "principal_values": [-19.0, -17.6, 13.0]}], "included_correction_for_periodic_images_eV": 0.0}], "passivated_in_HSE06": [{"charge": "0", "net_spin_moment_mu_B": 0, "atoms": [{"atom": "F254", "bonds_angstrom": {"N133": 1.425}, "iao_charge": -0.24}, {"atom": "N133", "bonds_angstrom": {"F254": 1.425, "Si158": 1.711, "Si186": 1.772}, "bond_angles_degrees": [94.8, 111.5, 129.7], "iao_charge": -0.58, "iao_charge_in_the_clean_stack": -1.04}], "new_bonds_angstrom": {"N133–F254": 1.42}, "largest_move_of_a_host_atom_angstrom": {"within 5 Å": 0.21, "beyond": 0.06}, "included_correction_for_periodic_images_eV": 0.0, "near_atoms_angstrom": {"N133": [0.5, -0.5, 0.11], "F254": [-0.5, 0.5, -0.11], "Si158": [-0.31, -1.7, -0.8], "Si186": [2.13, 0.16, -0.09], "N239": [1.7, 1.68, 0.51], "N250": [-0.56, 1.6, 2.29], "Si117": [-0.57, -0.49, -2.84], "H140": [0.71, -1.15, 2.7], "N208": [-2.6, 1.54, 0.55], "Si168": [0.92, 2.25, 1.91], "N227": [-1.5, -2.72, -0.02], "N238": [0.88, -2.96, -0.71], "N212": [-0.53, 2.88, -1.26], "N229": [2.88, -1.23, 0.68], "Si174": [1.0, 3.04, -0.36], "N219": [2.93, 0.46, -1.65], "Si115": [-0.51, 2.0, -2.82], "Si161": [-2.11, 2.92, -0.42], "Si184": [2.53, -2.61, -0.34]}}], "run_times": ["r²SCAN relaxation in our DFT code, 29 runs (252 to 254 atoms): 48 to 613 s each on 16 vCPUs (AMD EPYC, AMD EPYC 9R45, Intel Xeon, Intel Xeon 6975P-C).", "search of the defect's forms with the learned potential PET-MAD, 5 runs (252 to 254 atoms): 319 to 814 s each on 16 vCPUs (AMD EPYC, Intel Xeon).", "r²SCAN single point with a search for lower states in our DFT code, 6 runs (252 to 254 atoms): 81 to 269 s each on 16 vCPUs (AMD EPYC, AMD EPYC 9755, AMD EPYC 9R45, Intel Xeon 6975P-C).", "r²SCAN rough single points on the proposed forms in our DFT code, 8 runs (252 to 254 atoms): 25 to 88 s each on 16 vCPUs (AMD EPYC, AMD EPYC 9755, Intel Xeon).", "HSE06 relaxation in our DFT code, 6 runs (252 to 254 atoms): 280 to 1,020 s each on 16 vCPUs (AMD EPYC, AMD EPYC 9755, Intel Xeon, Intel Xeon 6975P-C).", "HSE06 single point with a search for lower states in our DFT code, 6 runs (252 to 254 atoms): 389 to 1,247 s each on 32 vCPUs (AMD EPYC, AMD EPYC 9755, Intel Xeon).", "HISS single point with a search for lower states in our DFT code, 4 runs (252 to 253 atoms): 376 to 1,465 s each on 32 vCPUs (AMD EPYC, AMD EPYC 9755, Intel Xeon).", "TASK single point with a search for lower states in our DFT code, 4 runs (252 to 253 atoms): 80 to 282 s each on 16 vCPUs (AMD EPYC, Intel Xeon 6975P-C).", "r²SCAN relaxation in our DFT code (253 atoms): 12 s on one H100.", "relaxations with a learned potential, and not DFT, 5 runs (253 to 254 atoms): 6 to 18 s each on one shared H100.", "r²SCAN single point with a search for lower states in our DFT code (253 atoms): 12 s on one H100.", "HSE06 relaxation in our DFT code (253 atoms): 17 s on one H100.", "HSE06 single point with a search for lower states in our DFT code (253 atoms): 32 s on one H100.", "HISS single point with a search for lower states in our DFT code (253 atoms): 64 s on one H100."]}